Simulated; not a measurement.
{"formula": "Lu2Ti2O7", "space_group": "C2/m", "property": "band gap under pressure", "method": {"name": "r²SCAN, from cells of slightly less and more volume with the shape and atoms relaxed, at 0 K", "program": "dft", "known_error": "In our tests of r²SCAN on nine mostly stiff crystals without moments, the gap's dE/d ln V was on average 1.0 eV from the measured one and its dE/dP 7 meV per GPa, though a soft crystal's error per GPa can be many times that."}, "notes": ["The remaining notes are on the crystal's structure and ground state.", "In a wide-gap oxide of Ti, V, Nb, Ta, Mo or W, the gap in r²SCAN is typically 0 to 15% below the measured edge of absorption, by our tests."], "caution": "Some of these results are doubtful; see the notes after them.", "structure": {"cell": {"a": 6.604, "b": 9.221, "c": 5.217, "beta": 100.91}, "sites": [["Lu", "4g", 0, 0.3115, 0], ["Ti", "4i", 0.2488, 0, 0.3995], ["O", "2c", 0, 0, 0.5], ["O", "4i", 0.4271, 0, 0.7246], ["O", "8j", 0.2315, 0.1658, 0.2053]], "relaxed_in": "r²SCAN", "starting_structure": "a calculated one from the Alexandria database"}, "values": {"gap_slope_with_pressure_meV_per_GPa": 4.3, "gap_slope_with_log_volume_eV": -0.58, "least_direct_gap_slope_with_log_volume_eV": null, "hydrostatic_bulk_modulus_GPa": 136}, "ground_state": {"method": "r²SCAN", "program": "dft", "energy_above_hull_meV_per_atom": 21, "band_gap_eV": 4.13, "magnetic_order": "none"}, "notes_on_the_results": {"notes": ["With 2% less and more volume (steps of 0.02 in ln V), and the shape and atoms relaxed, the pressure changes by +2.75 and −2.67 GPa, which is a bulk modulus of 136 GPa. Each 1% of volume changes a by 0.16%, b by 0.52% and c by 0.36%, and the angles too.", "The r²SCAN gap changes by +9 meV when squeezed and by −14 meV when stretched, so dE/d ln V is −0.58 eV and dE/dP is 4.3 meV per GPa.", "The least direct gap changes by +17 meV when squeezed and by −45 meV when stretched. Those make no single slope. The squeezed side alone gives a dE/d ln V of −0.87 eV and the stretched side −2.27, and neither counts as a result.", "A slope of under 1 eV in the volume is within the method's error, so even its sign is unsure.", "The remaining notes are on the crystal's structure and ground state.", "The crystal lies 21 meV per atom above another structure of this formula, one built by analogy with a form of Tb₂Ti₂O₇, in space group P2_1."]}, "run_times": {"this_property": ["r²SCAN relaxation in a fixed cell, 9 runs (11 atoms, 240 k-points): from 9 s (2 steps) to 18 s (5 steps) on 16 vCPUs (AMD EPYC), summing to 2.0 min.", "r²SCAN single point with band energies, 3 runs (11 atoms, 64 k-points): from 10 s (bands at 46 k-points) to 13 s (bands at 81 k-points) on 4 vCPUs (AMD EPYC), summing to 35 s.", "Together these used 35 vCPU-minutes."]}}